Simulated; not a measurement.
{"formula": "CaPdP", "space_group": "Pmc2_1", "property": "electric field gradients and quadrupole couplings", "method": {"name": "r²SCAN", "program": "dft", "known_error": "In our tests on 74 crystals, 83 quadrupole couplings of various elements lay typically 10% from the measured ones, and within 25% four times in five, though small ones can be far off."}, "notes": ["The gradients are for atoms at rest. Vzz is the tensor's principal value of largest size. A coupling is the size of eQVzz/h, for the isotope's tabulated quadrupole moment Q (Stone, IAEA, INDC(NDS)-0833, 2021). A site's number counts its element's sites in the structure's order."], "caution": "Some of these results are doubtful; see the notes after them.", "structure": {"cell": {"a": 4.286, "b": 8.37, "c": 6.625}, "sites": [["Ca", "2a", 0, 0.0851, 0], ["Ca", "2a", 0, 0.3749, 0.4336], ["Pd", "2b", 0.5, 0.1571, 0.6834], ["Pd", "2b", 0.5, 0.3357, 0.0637], ["P", "2b", 0.5, 0.1198, 0.3148], ["P", "2b", 0.5, 0.4259, 0.7386]], "relaxed_in": "r²SCAN", "starting_structure": "a calculated one from the Open Quantum Materials Database"}, "values": {"sites": {"Ca1": {"Vzz_1e21_V_per_m2": -2.6, "asymmetry": 0.45, "Vzz_axis": "along a", "isotope": "43Ca", "quadrupole_coupling_size_MHz": 2.56, "highest_NQR_line_MHz": 0.538}, "Ca2": {"Vzz_1e21_V_per_m2": 1.04, "asymmetry": 0.71, "Vzz_axis": "at 72° to its shortest bond (to P)", "isotope": "43Ca", "quadrupole_coupling_size_MHz": 1.03, "highest_NQR_line_MHz": 0.208}, "Pd1": {"Vzz_1e21_V_per_m2": null}, "Pd2": {"Vzz_1e21_V_per_m2": null}, "P1": {"Vzz_1e21_V_per_m2": -5.06, "asymmetry": 0.2}, "P2": {"Vzz_1e21_V_per_m2": -5.93, "asymmetry": 0.76}}}, "ground_state": {"method": "r²SCAN", "program": "dft", "energy_above_hull_meV_per_atom": 0, "magnetic_order": "none"}, "notes_on_the_results": {"notes": ["In 10²¹ V/m², Vzz comes out as +9.15 (asymmetry 0.48) at Pd1 and +5.51 (asymmetry 0.81) at Pd2. That isn't given as a value, since it's what is left of large parts that cancel, on which our codes have disagreed.", "At P1 and P2, a coarser mesh of k-points may change the gradient by up to a quarter, or by 0.04 × 10²¹ V/m² where it is small.", "Where the asymmetry is near 1, Vzz's sign and axis say little.", "The remaining notes are on the crystal's structure and ground state.", "The ground state's bands, in r²SCAN, touch or overlap only slightly, and that functional can close a real gap."]}, "run_times": {"this_property": ["r²SCAN single point with electric field gradients (12 atoms, 770 k-points): 23 s on 16 vCPUs (AMD EPYC).", "r²SCAN single point with electric field gradients (12 atoms, 360 k-points): 40 s on 4 vCPUs (AMD EPYC).", "Together these used 8.8 vCPU-minutes."]}}